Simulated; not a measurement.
{"formula": "Cs3RhH6", "space_group": "Fm-3m", "property": "refractive index and optical absorption", "method": {"name": "r²SCAN by independent particles, moved to HSE06's gap, without excitons, local fields, phonons or spin–orbit coupling", "program": "dft", "known_error": "In our tests on 54 crystals with direct gaps over 1.2 eV, it missed the refractive index measured below the gap by 3% on average, while Abbe numbers were about a quarter too high, and absorption near the edge was often only half the measured."}, "notes": ["If this gap lies between the filled and the empty d levels of Rh, excitations within that shell can absorb light far below it.", "The onsets share the error of HSE06's gap. In our tests on 13 compounds of Ru, Rh or Os without moments, to which it gave under 2.3 eV, HSE06's gap was always wider than the measured one, by 0.35 eV on average.", "The remaining notes are on the crystal's structure and ground state.", "The gap in r²SCAN is typically 20 to 30% too narrow, by our tests."], "caution": "Some of these results are doubtful; see the notes after them.", "structure": {"cell": {"a": 9.112}, "sites": [["Cs", "4a", 0, 0, 0], ["Cs", "8c", 0.25, 0.25, 0.25], ["Rh", "4b", 0.5, 0.5, 0.5], ["H", "24e", 0.3168, 0, 0]], "relaxed_in": "r²SCAN", "starting_structure": "a calculated one from the Alexandria database"}, "values": {"refractive_index_at_long_wavelengths": 1.87, "electronic_permittivity": 3.51, "refractive_index_at_589_nm": 1.92, "abbe_number": 24, "onset_of_direct_absorption_at_1_per_μm_eV": 4.87, "onset_above_band_gap_eV": 0.58, "onset_of_direct_absorption_at_10_per_μm_eV": 5.25, "direct_absorption_at_589_nm_per_μm": 0, "efficiency_of_an_ideal_solar_cell_0.5_μm_thick_by_direct_absorption_percent": 0.0}, "ground_state": {"method": "r²SCAN", "program": "dft", "energy_above_hull_meV_per_atom": 0, "magnetic_order": "none"}, "notes_on_the_results": {"notes": ["Every transition is moved up by 1.17 eV, which makes the least direct gap 4.29 eV, as in HSE06. That is also its band gap.", "The transition across r²SCAN's least direct gap, at Γ, is forbidden or nearly so: its Kane energy 2|p|²/m is under 0.01 eV. The first transition at that point whose mean Kane energy is 1 eV or more lies 0.95 eV higher.", "Direct absorption that is under 1 per μm, but can still matter in a thick piece, begins at the least direct gap of 4.29 eV.", "Up to 11 eV, the mean ε₂, smoothed by 0.1 eV, has peaks of 8.6 at 5.7 eV, 4.3 at 6.7 eV and 3.8 at 8.5 eV.", "Spin–orbit coupling, which is left out, narrows the least direct gap by 0.13 eV, and may move the onsets by as much."]}, "run_times": {"this_property": ["HSE06 single point with band energies (10 atoms, 3×3×3 k-mesh, bands at 4 k-points): 6 s on 16 vCPUs (AMD EPYC).", "r²SCAN single point with independent-particle optics (10 atoms, 5×5×5 k-mesh, 68 bands, k·p interpolation between the k-points): 13 s on 4 vCPUs (AMD EPYC).", "r²SCAN single point with independent-particle optics (10 atoms, 5×5×5 k-mesh, 1 k-point for the optics, 24 empty bands): 6 s on 4 vCPUs (AMD EPYC).", "Together these used 2.9 vCPU-minutes."]}}